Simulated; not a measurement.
{"formula": "Be2(BO3)(OH)", "space_group": "Pbca", "property": "relaxed structure and ground state", "method": {"name": "HSEsol", "program": "dft", "in_general": "The crystal is relaxed with density functional theory in a plane-wave PAW code, using HSEsol, a hybrid of PBEsol with a quarter of exact exchange at short range, with spin. DFT starts from a learned potential's guess (PET-MAD or PET-OMat) where that lies near the starting structure, and from the starting structure too where the guess goes far. A few collinear magnetic orders are tried wherever a moment survives, and the relaxation keeps the starting symmetry unless such an order lowers it. All this is at 0 K, for perfectly ordered crystals, without zero-point energy, spin–orbit coupling, a Hubbard U or long-range dispersion forces. Here r²SCAN relaxes each crystal first and searches its magnetic orders. HSEsol then relaxes it again on a coarser k-mesh, and its energy is corrected to the usual mesh by the change that r²SCAN shows between the two. In HSE06, where we tested it, that leaves an error of about 2 meV per atom in an insulator, and up to 20 in a metal. Where both functionals give a crystal no moments and a gap of over 0.15 eV, and r²SCAN shows that the coarser mesh displaces its structure, that is corrected in the same way.", "caveats": ["HSEsol keeps HSE06's screening length, which HSE06's authors chose partly by its agreement with 13 solids' measured band gaps, and this crystal may have been among them."]}, "structure": {"cell": {"a": 4.397, "b": 9.726, "c": 12.044}, "sites": [["Be", "8c", 0.2222, 0.2368, 0.0685], ["Be", "8c", 0.2395, 0.0016, 0.189], ["H", "8c", 0.0362, 0.1845, 0.7246], ["B", "8c", 0.2261, 0.1061, 0.3932], ["O", "8c", 0.0834, 0.6004, 0.1027], ["O", "8c", 0.1178, 0.6876, 0.4656], ["O", "8c", 0.1191, 0.5368, 0.3125], ["O", "8c", 0.2056, 0.1617, 0.6757]], "relaxed_in": "HSEsol", "starting_structure": "a calculated one from the Materials Project", "before_relaxation": {"space_group": "Pbca", "cell": {"a": 4.431, "b": 9.731, "c": 12.124}, "sites": [["Be", "8c", 0.222, 0.2354, 0.068], ["Be", "8c", 0.2397, 0.0004, 0.1893], ["H", "8c", 0.0369, 0.1876, 0.7247], ["B", "8c", 0.2262, 0.1046, 0.3938], ["O", "8c", 0.0829, 0.5985, 0.1021], ["O", "8c", 0.118, 0.6865, 0.4662], ["O", "8c", 0.1188, 0.5357, 0.3127], ["O", "8c", 0.2042, 0.1638, 0.6757]]}}, "values": {"volume_Å3_per_atom": 8.05, "density_g_per_cm3": 2.42, "formation_energy_eV_per_atom": -2.526, "band_gap_eV": 7.72, "least_direct_gap_eV": 7.72, "magnetic_order": "none"}, "notes_on_the_results": {"notes": ["Relaxed Be₂(BO₃)(OH): space group Pbca, 64 atoms in the primitive cell, 8.05 Å³ per atom, 2.42 g/cm³", "Neighbours: Be1 and Be2 have 4 O at 1.60 to 1.65 Å [BeO₄ tetrahedron, angles 104 to 117°]. H has 1 O at 0.98 Å, and faces 1 O at 1.90 Å (O–H···O 160°). B has 3 O at 1.36 Å. O1, O2 and O3 have 1 B at 1.36 Å and 2 Be at 1.60 to 1.65 Å. O4 has 1 H at 0.98 Å and 2 Be at 1.61 and 1.63 Å (Be–O–Be 132°). The shortest Be–Be distance is 2.65 Å.", "Formation energy: −2.526 eV per atom, from hcp Be (space group P6_3/mmc), H₂ molecules, α-rhombohedral B (space group R-3m) and O₂ molecules.", "Magnetism: no moments.", "r²SCAN had relaxed the crystal to 8.19 Å³ per atom.", "Band gap (HSEsol): 7.72 eV, direct, at Γ. On this structure r²SCAN's gap is 6.64 eV, and direct."]}, "run_times": {"this_calculation": ["The learned potential PET-MAD, first guess at the structure, which DFT may not use (64 atoms): 17 s on 4 vCPUs (AMD EPYC).", "r²SCAN single point, 3 runs (64 atoms): from 10 s (84 k-points) to 46 s (20 k-points, spin-polarised) on 16 vCPUs, summing to 80 s.", "r²SCAN single point (64 atoms, 6 k-points): 14 s on 4 vCPUs (AMD EPYC).", "r²SCAN relaxation (64 atoms, 20 k-points, 6 steps): 9 s on 16 vCPUs (AMD EPYC).", "HSEsol relaxation (64 atoms, 6 k-points, 5 steps): 2.8 min on 16 vCPUs (AMD EPYC).", "r²SCAN single point with band energies, 2 runs (64 atoms, 20 k-points): 8 s (bands at 4 k-points) and 31 s (bands at 54 k-points) on 16 vCPUs (AMD EPYC).", "HSEsol single point (64 atoms, 12 k-points): 73 s on 16 vCPUs (AMD EPYC).", "Together these used 1.7 vCPU-hours."]}}